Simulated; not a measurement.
{"material": "monolayer InSe on Mo(111)", "family": "contacts to monolayer semiconductors", "design": {"channel": "InSe", "contact": "Mo", "face": "(111)"}, "system": "monolayer InSe on Mo(111)", "channel": "InSe", "contact": "Mo", "contact_structure": "bcc", "contact_face": "(111)", "method": "One unstrained sheet on a slab of the contact, relaxed in r²SCAN+rVV10 by our DFT code, with 0.1 eV of Gaussian smearing, from a structure that the learned potential PET-MAD had chosen and relaxed. The free sheet's HSE06 band edges, with spin–orbit shifts from r²SCAN in VASP, are placed by the electrostatic potential at the sheet's innermost atoms. The values are the cells' weighted mean.", "check_against_measurements": {"summary": "Against published spectra of 18 monolayers on clean conductors (such as those of Bruix et al.), hole barriers were 0.20 eV off (root mean square, and 0.64 at worst), and the change from one channel to another 0.13 eV off, while three monolayer transistors' electron barriers (Xing et al. and Liu et al.) were 0.16 to 0.63 eV under the calculated ones. The change from one contact to another is much less sure: in those spectra it was 0.23 eV off, no better than predicting no change (0.20), and in devices, mostly of thicker flakes that were calculated as one sheet, it was 0.34 eV off against 0.42, a gain that rests on one laboratory's series, with only 5 of 14 large calculated changes measured at half their size or more. One more measured contact gave no result, as its relaxation didn't settle. A later comparison, with one spectrum each of MoSSe, WSSe, PtTe₂, phosphorene, arsenene and PbI₂ (such as that of Sakano et al.), was worse: their hole barriers were 0.38 eV off (0.73 for phosphorene), and a change of channel 0.41 eV, against 0.73 for predicting none. Beyond those, only the dichalcogenides of Mo and W, PtSe₂, InSe and GaSe were compared. The other properties, the metallic compounds and most of the other contacts weren't.", "properties": {"electron barrier": {"bar": "missed, with an error of 0.23 eV in a change of contact in spectra, against 0.20 for predicting no change, though it met the bar in devices and, over all the spectra, for a change of channel", "least_change_taken_as_resolved": "0.45 eV"}, "hole barrier": {"bar": "missed, with an error of 0.23 eV in a change of contact in spectra, against 0.20 for predicting no change, though it met the bar in devices and, over all the spectra, for a change of channel", "least_change_taken_as_resolved": "0.45 eV"}}, "failed": {"a barrier's change between two contacts, against spectra": "an error in a change of 0.23 eV, against a bar of 0.40 and 0.20 for predicting no change, though it beat that against devices"}}, "limits": "This is an ideal, clean and static contact to an undoped sheet, unlike a metal that is evaporated straight onto one. The free sheet's edges are moved rigidly, which leaves out the contact's screening of the gap and the mixing of their states. Barriers read from transistors can be far lower. Only pure Fe, Co and Ni have spin, and no charge density wave is looked for, though a contact's free top layer can relax into one. The sheet can shift one thin slab's work function by up to about 0.3 eV.", "caution": "Some of these results are doubtful; see the notes after them.", "definitions": "The electron barrier is the sheet's conduction edge less the Fermi level, and the hole barrier the Fermi level less its valence edge. The spacing is between the two facing planes of atoms. The work of separation parts the two without letting either relax.", "free_sheet": {"structure": "GaSe type", "lattice_A": [4.007, 4.007], "ionisation_energy_eV": 6.473, "electron_affinity_eV": 4.061}, "values": {"electron_barrier_eV": 1.006, "hole_barrier_eV": 1.406, "work_function_of_slab_underside_eV": 4.117, "vacuum_level_change_on_adding_sheet_eV": 1.097, "rigid_work_of_separation_J_per_m2": 4.279, "spacing_between_outer_planes_A": 1.285}, "cells": [{"contact_thickness": "9 planes", "contact_strains": [0.022, 0.022], "area_A2": 125.15, "weight": 0.5, "values": {"electron_barrier_eV": 0.949, "hole_barrier_eV": 1.463, "work_function_of_slab_underside_eV": 4.098, "vacuum_level_change_on_adding_sheet_eV": 1.046, "rigid_work_of_separation_J_per_m2": 4.066, "spacing_between_outer_planes_A": 1.377}, "largest_force_eV_per_A": 0.029, "structure_from_learned_potential": {"cell_A": [[12.021, 0.0, 0.0], [-6.011, 10.411, 0.0], [0.0, 0.0, 28.196]], "symbols": ["In", "In", "Se", "Se", "In", "In", "Se", "Se", "In", "In", "Se", "Se", "In", "In", "Se", "Se", "In", "In", "Se", "Se", "In", "In", "Se", "Se", "In", "In", "Se", "Se", "In", "In", "Se", "Se", "In", "In", "Se", "Se", "Mo", "Mo", "Mo", "Mo", "Mo", "Mo", "Mo", "Mo", "Mo", "Mo", "Mo", "Mo", "Mo", "Mo", "Mo", "Mo", "Mo", "Mo", "Mo", "Mo", "Mo", "Mo", "Mo", "Mo", "Mo", "Mo", "Mo", "Mo", "Mo", "Mo", "Mo", "Mo", "Mo", "Mo", "Mo", "Mo", "Mo", "Mo", "Mo", "Mo", "Mo", "Mo", "Mo", "Mo", "Mo", "Mo", "Mo", "Mo", "Mo", "Mo", "Mo", "Mo", "Mo", "Mo", "Mo", "Mo", "Mo", "Mo", "Mo", "Mo", "Mo", "Mo", "Mo"], "positions_A": [[7.637, 5.749, 19.998], [7.437, 6.329, 17.235], [7.575, 8.234, 20.943], [6.774, 7.867, 14.615], [5.699, 9.285, 19.348], [5.017, 9.518, 16.492], [5.478, 11.496, 20.865], [4.794, 12.253, 15.372], [3.526, 12.77, 19.577], [1.693, 13.683, 17.463], [3.645, 14.967, 21.196], [3.074, 15.528, 15.256], [11.396, 5.808, 19.696], [11.299, 5.864, 16.868], [11.618, 8.136, 20.893], [11.512, 8.067, 15.259], [9.624, 9.324, 19.627], [9.068, 8.701, 16.88], [9.567, 11.624, 20.913], [8.364, 10.895, 15.319], [7.5, 12.632, 19.674], [6.961, 12.652, 16.923], [7.571, 15.076, 20.66], [7.552, 15.091, 16.144], [15.686, 5.76, 19.497], [16.653, 5.786, 16.843], [15.657, 8.129, 20.631], [15.075, 7.031, 14.659], [13.551, 9.31, 19.521], [14.222, 9.156, 16.77], [13.568, 11.528, 20.95], [13.433, 11.456, 15.348], [11.628, 12.763, 19.626], [11.068, 11.403, 16.984], [11.508, 15.012, 21.047], [10.892, 14.09, 14.995], [-0.003, -0.042, 13.884], [4.303, 1.46, 13.767], [0.837, 4.434, 13.716], [-2.631, 7.429, 13.762], [8.667, 2.927, 13.842], [5.246, 5.944, 13.772], [1.637, 9.021, 13.842], [4.301, 8.557, 13.016], [-3.42, 9.921, 12.957], [-0.848, 2.497, 12.95], [7.767, 5.394, 12.982], [6.851, 1.003, 12.919], [3.343, 3.922, 12.951], [-0.003, 6.913, 12.979], [2.576, 6.445, 12.142], [6.869, 7.932, 12.142], [9.445, 0.496, 12.142], [6.011, 3.47, 12.142], [-0.859, 9.419, 12.142], [1.717, 1.983, 12.142], [-1.717, 4.958, 12.142], [0.859, 4.462, 11.222], [5.152, 5.949, 11.222], [1.717, 8.924, 11.222], [4.293, 1.487, 11.222], [-2.576, 7.436, 11.222], [-6.011, 10.411, 11.222], [8.587, 2.974, 11.222], [-0.859, 2.479, 10.318], [3.435, 3.966, 10.318], [0.0, 6.941, 10.318], [-3.435, 9.915, 10.318], [7.728, 5.453, 10.318], [4.293, 8.428, 10.318], [6.869, 0.992, 10.318], [9.445, 0.496, 9.414], [1.717, 1.983, 9.414], [-1.717, 4.958, 9.414], [6.869, 7.932, 9.414], [6.011, 3.47, 9.414], [2.576, 6.445, 9.414], [-0.859, 9.419, 9.414], [1.717, 8.924, 8.411], [0.0, 0.0, 8.411], [8.587, 2.974, 8.411], [5.152, 5.949, 8.411], [4.293, 1.487, 8.411], [0.859, 4.462, 8.411], [-2.576, 7.436, 8.411], [0.0, 6.941, 7.717], [4.293, 8.428, 7.717], [6.869, 0.992, 7.717], [3.435, 3.966, 7.717], [-3.435, 9.915, 7.717], [-0.859, 2.479, 7.717], [7.728, 5.453, 7.717], [-1.717, 4.958, 7.0], [2.576, 6.445, 7.0], [-0.859, 9.419, 7.0], [1.717, 1.983, 7.0], [6.869, 7.932, 7.0], [9.445, 0.496, 7.0], [6.011, 3.47, 7.0]]}, "structure_after_dft": {"cell_A": [[12.021, 0.0, 0.0], [-6.011, 10.411, 0.0], [0.0, 0.0, 28.196]], "symbols": ["In", "In", "Se", "Se", "In", "In", "Se", "Se", "In", "In", "Se", "Se", "In", "In", "Se", "Se", "In", "In", "Se", "Se", "In", "In", "Se", "Se", "In", "In", "Se", "Se", "In", "In", "Se", "Se", "In", "In", "Se", "Se", "Mo", "Mo", "Mo", "Mo", "Mo", "Mo", "Mo", "Mo", "Mo", "Mo", "Mo", "Mo", "Mo", "Mo", "Mo", "Mo", "Mo", "Mo", "Mo", "Mo", "Mo", "Mo", "Mo", "Mo", "Mo", "Mo", "Mo", "Mo", "Mo", "Mo", "Mo", "Mo", "Mo", "Mo", "Mo", "Mo", "Mo", "Mo", "Mo", "Mo", "Mo", "Mo", "Mo", "Mo", "Mo", "Mo", "Mo", "Mo", "Mo", "Mo", "Mo", "Mo", "Mo", "Mo", "Mo", "Mo", "Mo", "Mo", "Mo", "Mo", "Mo", "Mo", "Mo"], "positions_A": [[8.293, 5.705, 19.938], [7.976, 6.573, 17.314], [8.473, 8.066, 21.18], [6.853, 7.845, 14.584], [6.378, 9.267, 20.156], [6.203, 9.151, 17.299], [6.231, 11.555, 21.366], [4.651, 12.139, 15.338], [4.442, 12.685, 19.655], [2.348, 13.495, 17.251], [4.307, 14.95, 21.108], [3.234, 15.546, 15.261], [12.083, 5.697, 19.54], [11.664, 5.618, 16.761], [12.493, 8.176, 20.262], [11.646, 7.948, 15.338], [10.247, 9.313, 19.576], [9.45, 9.02, 16.837], [10.346, 11.532, 20.981], [8.266, 10.963, 15.283], [8.216, 12.477, 19.75], [6.43, 12.264, 17.532], [8.216, 15.011, 20.6], [7.623, 14.332, 16.154], [16.254, 5.702, 19.337], [17.114, 6.207, 16.719], [16.117, 8.056, 20.566], [14.824, 6.691, 14.682], [14.496, 9.316, 18.739], [15.682, 9.401, 15.972], [14.255, 11.432, 20.413], [13.322, 11.2, 15.365], [12.15, 12.715, 19.373], [10.899, 11.862, 16.836], [12.127, 14.936, 20.833], [11.576, 14.092, 14.71], [-0.034, -0.038, 13.845], [4.258, 1.542, 13.818], [0.925, 4.449, 13.801], [-2.582, 7.431, 13.785], [8.626, 2.89, 13.834], [5.161, 6.02, 13.783], [1.67, 8.961, 13.83], [4.243, 8.534, 13.1], [-3.405, 9.889, 13.008], [-0.83, 2.52, 12.996], [7.78, 5.422, 13.046], [6.864, 0.98, 12.942], [3.377, 3.911, 13.032], [-0.004, 6.904, 12.984], [2.576, 6.445, 12.13], [6.869, 7.932, 12.13], [9.445, 0.496, 12.13], [6.011, 3.47, 12.13], [-0.859, 9.419, 12.13], [1.717, 1.983, 12.13], [-1.717, 4.958, 12.13], [0.859, 4.462, 11.263], [5.152, 5.949, 11.263], [1.717, 8.924, 11.263], [4.293, 1.487, 11.263], [-2.576, 7.436, 11.263], [-6.011, 10.411, 11.263], [8.587, 2.974, 11.263], [-0.859, 2.479, 10.304], [3.435, 3.966, 10.304], [0.0, 6.941, 10.304], [-3.435, 9.915, 10.304], [7.728, 5.453, 10.304], [4.293, 8.428, 10.304], [6.869, 0.992, 10.304], [9.445, 0.496, 9.449], [1.717, 1.983, 9.449], [-1.717, 4.958, 9.449], [6.869, 7.932, 9.449], [6.011, 3.47, 9.449], [2.576, 6.445, 9.449], [-0.859, 9.419, 9.449], [1.717, 8.924, 8.425], [0.0, 0.0, 8.425], [8.587, 2.974, 8.425], [5.152, 5.949, 8.425], [4.293, 1.487, 8.425], [0.859, 4.462, 8.425], [-2.576, 7.436, 8.425], [0.0, 6.941, 7.736], [4.293, 8.428, 7.736], [6.869, 0.992, 7.736], [3.435, 3.966, 7.736], [-3.435, 9.915, 7.736], [-0.859, 2.479, 7.736], [7.728, 5.453, 7.736], [-1.717, 4.958, 7.034], [2.576, 6.445, 7.034], [-0.859, 9.419, 7.034], [1.717, 1.983, 7.034], [6.869, 7.932, 7.034], [9.445, 0.496, 7.034], [6.011, 3.47, 7.034]]}}, {"contact_thickness": "10 planes", "contact_strains": [0.022, 0.022], "area_A2": 125.15, "weight": 0.5, "values": {"electron_barrier_eV": 1.063, "hole_barrier_eV": 1.349, "work_function_of_slab_underside_eV": 4.136, "vacuum_level_change_on_adding_sheet_eV": 1.148, "rigid_work_of_separation_J_per_m2": 4.493, "spacing_between_outer_planes_A": 1.194}, "largest_force_eV_per_A": 0.028, "structure_from_learned_potential": {"cell_A": [[12.021, 0.0, 0.0], [-6.011, 10.411, 0.0], [0.0, 0.0, 28.853]], "symbols": ["In", "In", "Se", "Se", "In", "In", "Se", "Se", "In", "In", "Se", "Se", "In", "In", "Se", "Se", "In", "In", "Se", "Se", "In", "In", "Se", "Se", "In", "In", "Se", "Se", "In", "In", "Se", "Se", "In", "In", "Se", "Se", "Mo", "Mo", "Mo", "Mo", "Mo", "Mo", "Mo", "Mo", "Mo", "Mo", "Mo", "Mo", "Mo", "Mo", "Mo", "Mo", "Mo", "Mo", "Mo", "Mo", "Mo", "Mo", "Mo", "Mo", "Mo", "Mo", "Mo", "Mo", "Mo", "Mo", "Mo", "Mo", "Mo", "Mo", "Mo", "Mo", "Mo", "Mo", "Mo", "Mo", "Mo", "Mo", "Mo", "Mo", "Mo", "Mo", "Mo", "Mo", "Mo", "Mo", "Mo", "Mo", "Mo", "Mo", "Mo", "Mo", "Mo", "Mo", "Mo", "Mo", "Mo", "Mo", "Mo", "Mo", "Mo", "Mo", "Mo", "Mo", "Mo", "Mo"], "positions_A": [[5.883, 2.86, 20.186], [5.762, 2.042, 17.491], [5.926, 5.259, 21.247], [7.022, 4.45, 16.099], [3.78, 6.477, 20.144], [4.964, 6.946, 17.468], [3.804, 8.624, 21.787], [4.183, 9.339, 16.259], [1.859, 9.856, 20.424], [1.596, 8.732, 17.831], [2.011, 12.284, 21.395], [1.854, 11.407, 16.182], [10.044, 3.007, 20.046], [9.991, 3.169, 17.083], [9.763, 5.209, 21.539], [11.0, 5.728, 16.024], [7.948, 6.485, 20.072], [8.234, 6.556, 17.214], [7.943, 8.688, 21.544], [7.759, 9.074, 16.077], [5.768, 9.862, 20.659], [6.413, 10.754, 18.069], [5.793, 12.285, 21.756], [6.423, 12.658, 16.015], [14.02, 2.889, 20.773], [13.982, 3.503, 18.037], [14.068, 5.303, 21.853], [14.459, 6.558, 15.513], [11.927, 6.456, 20.728], [12.713, 6.019, 18.118], [11.845, 8.841, 21.826], [11.229, 9.222, 15.58], [9.972, 9.918, 20.269], [9.356, 10.858, 17.596], [10.098, 12.137, 21.796], [9.933, 14.087, 16.207], [0.005, -0.012, 14.657], [4.326, 1.411, 14.768], [0.886, 4.508, 14.606], [-2.57, 7.432, 14.712], [8.562, 2.963, 14.626], [5.078, 5.774, 14.77], [1.83, 9.053, 14.878], [4.347, 8.393, 13.884], [-3.413, 9.97, 13.848], [-0.933, 2.472, 13.842], [7.734, 5.481, 13.87], [6.818, 1.037, 13.851], [3.43, 3.91, 13.788], [0.021, 6.973, 13.9], [2.576, 6.445, 13.023], [6.869, 7.932, 13.023], [9.445, 0.496, 13.023], [6.011, 3.47, 13.023], [-0.859, 9.419, 13.023], [1.717, 1.983, 13.023], [-1.717, 4.958, 13.023], [0.859, 4.462, 12.156], [5.152, 5.949, 12.156], [1.717, 8.924, 12.156], [4.293, 1.487, 12.156], [-2.576, 7.436, 12.156], [-6.011, 10.411, 12.156], [8.587, 2.974, 12.156], [-0.859, 2.479, 11.208], [3.435, 3.966, 11.208], [0.0, 6.941, 11.208], [-3.435, 9.915, 11.208], [7.728, 5.453, 11.208], [4.293, 8.428, 11.208], [6.869, 0.992, 11.208], [9.445, 0.496, 10.32], [1.717, 1.983, 10.32], [-1.717, 4.958, 10.32], [6.869, 7.932, 10.32], [6.011, 3.47, 10.32], [2.576, 6.445, 10.32], [-0.859, 9.419, 10.32], [1.717, 8.924, 9.396], [0.0, 0.0, 9.396], [8.587, 2.974, 9.396], [5.152, 5.949, 9.396], [4.293, 1.487, 9.396], [0.859, 4.462, 9.396], [-2.576, 7.436, 9.396], [0.0, 6.941, 8.417], [4.293, 8.428, 8.417], [6.869, 0.992, 8.417], [3.435, 3.966, 8.417], [-3.435, 9.915, 8.417], [-0.859, 2.479, 8.417], [7.728, 5.453, 8.417], [-1.717, 4.958, 7.721], [2.576, 6.445, 7.721], [-0.859, 9.419, 7.721], [1.717, 1.983, 7.721], [6.869, 7.932, 7.721], [9.445, 0.496, 7.721], [6.011, 3.47, 7.721], [8.587, 2.974, 7.0], [0.859, 4.462, 7.0], [-2.576, 7.436, 7.0], [12.021, 0.0, 7.0], [5.152, 5.949, 7.0], [1.717, 8.924, 7.0], [4.293, 1.487, 7.0]]}, "structure_after_dft": {"cell_A": [[12.021, 0.0, 0.0], [-6.011, 10.411, 0.0], [0.0, 0.0, 28.853]], "symbols": ["In", "In", "Se", "Se", "In", "In", "Se", "Se", "In", "In", "Se", "Se", "In", "In", "Se", "Se", "In", "In", "Se", "Se", "In", "In", "Se", "Se", "In", "In", "Se", "Se", "In", "In", "Se", "Se", "In", "In", "Se", "Se", "Mo", "Mo", "Mo", "Mo", "Mo", "Mo", "Mo", "Mo", "Mo", "Mo", "Mo", "Mo", "Mo", "Mo", "Mo", "Mo", "Mo", "Mo", "Mo", "Mo", "Mo", "Mo", "Mo", "Mo", "Mo", "Mo", "Mo", "Mo", "Mo", "Mo", "Mo", "Mo", "Mo", "Mo", "Mo", "Mo", "Mo", "Mo", "Mo", "Mo", "Mo", "Mo", "Mo", "Mo", "Mo", "Mo", "Mo", "Mo", "Mo", "Mo", "Mo", "Mo", "Mo", "Mo", "Mo", "Mo", "Mo", "Mo", "Mo", "Mo", "Mo", "Mo", "Mo", "Mo", "Mo", "Mo", "Mo", "Mo", "Mo", "Mo"], "positions_A": [[5.592, 2.421, 20.317], [5.229, 1.734, 17.644], [5.455, 4.855, 21.242], [7.254, 4.87, 16.218], [3.36, 6.023, 19.96], [5.119, 7.16, 17.535], [3.573, 8.183, 21.57], [4.025, 9.415, 16.177], [1.584, 9.395, 20.384], [1.322, 8.552, 17.704], [1.667, 11.758, 21.465], [1.447, 11.484, 16.263], [9.393, 2.683, 19.815], [10.159, 2.006, 16.974], [9.379, 4.618, 21.737], [10.507, 4.781, 15.55], [7.615, 6.066, 20.386], [8.75, 6.594, 17.815], [7.509, 8.308, 21.766], [7.711, 8.801, 16.093], [5.581, 9.028, 20.065], [6.378, 11.264, 18.323], [5.505, 11.758, 21.012], [7.314, 12.439, 15.52], [13.799, 2.622, 20.426], [13.828, 4.248, 17.882], [13.719, 4.838, 21.834], [14.303, 6.543, 15.51], [11.516, 5.728, 20.745], [11.606, 6.29, 17.977], [11.587, 8.232, 21.692], [11.263, 8.925, 15.555], [9.557, 9.36, 20.462], [9.079, 10.336, 17.861], [9.649, 11.734, 21.732], [10.16, 14.238, 16.308], [-0.026, -0.044, 14.637], [4.228, 1.518, 14.689], [0.865, 4.497, 14.666], [-2.61, 7.348, 14.644], [8.577, 3.012, 14.717], [5.18, 5.825, 14.786], [1.765, 9.079, 14.874], [4.343, 8.362, 13.866], [-3.424, 9.913, 13.861], [-0.917, 2.417, 13.962], [7.663, 5.462, 13.812], [6.843, 1.083, 13.82], [3.513, 3.938, 13.843], [0.012, 6.976, 13.928], [2.576, 6.445, 13.03], [6.869, 7.932, 13.03], [9.445, 0.496, 13.03], [6.011, 3.47, 13.03], [-0.859, 9.419, 13.03], [1.717, 1.983, 13.03], [-1.717, 4.958, 13.03], [0.859, 4.462, 12.155], [5.152, 5.949, 12.155], [1.717, 8.924, 12.155], [4.293, 1.487, 12.155], [-2.576, 7.436, 12.155], [-6.011, 10.411, 12.155], [8.587, 2.974, 12.155], [-0.859, 2.479, 11.236], [3.435, 3.966, 11.236], [0.0, 6.941, 11.236], [-3.435, 9.915, 11.236], [7.728, 5.453, 11.236], [4.293, 8.428, 11.236], [6.869, 0.992, 11.236], [9.445, 0.496, 10.303], [1.717, 1.983, 10.303], [-1.717, 4.958, 10.303], [6.869, 7.932, 10.303], [6.011, 3.47, 10.303], [2.576, 6.445, 10.303], [-0.859, 9.419, 10.303], [1.717, 8.924, 9.461], [0.0, 0.0, 9.461], [8.587, 2.974, 9.461], [5.152, 5.949, 9.461], [4.293, 1.487, 9.461], [0.859, 4.462, 9.461], [-2.576, 7.436, 9.461], [0.0, 6.941, 8.432], [4.293, 8.428, 8.432], [6.869, 0.992, 8.432], [3.435, 3.966, 8.432], [-3.435, 9.915, 8.432], [-0.859, 2.479, 8.432], [7.728, 5.453, 8.432], [-1.717, 4.958, 7.74], [2.576, 6.445, 7.74], [-0.859, 9.419, 7.74], [1.717, 1.983, 7.74], [6.869, 7.932, 7.74], [9.445, 0.496, 7.74], [6.011, 3.47, 7.74], [8.587, 2.974, 7.051], [0.859, 4.462, 7.051], [-2.576, 7.436, 7.051], [12.021, 0.0, 7.051], [5.152, 5.949, 7.051], [1.717, 8.924, 7.051], [4.293, 1.487, 7.051]]}}], "notes_on_the_results": {"notes": ["in the first cell, the atoms of the sheet's lowest plane lie from 0.77 to 2.34 Å over the contact's top plane, and the barriers are means over places that differ by up to 0.30 eV", "in the second cell, the atoms of the sheet's lowest plane lie from 0.79 to 1.59 Å over the contact's top plane, and the barriers are means over places that differ by up to 0.19 eV", "a bond in the sheet has changed by over 10%, so the barriers only say where the free sheet's edges would lie"]}, "run_times": ["starting structure from the learned potential PET-MAD, 2 runs (99 to 106 atoms): 83 to 130 s each on 16 vCPUs (AMD EPYC, Intel Xeon).", "r²SCAN+rVV10 relaxation in our DFT code, 4 runs (99 to 106 atoms): 231 to 1,547 s each on 60 vCPUs (AMD EPYC, Intel Xeon).", "r²SCAN+rVV10 single point in our DFT code, 2 runs (99 to 106 atoms): 149 to 198 s each on 60 vCPUs (AMD EPYC, Intel Xeon).", "r²SCAN+rVV10 single points on the whole and its two parts in our DFT code, 2 runs (99 to 106 atoms): 233 to 277 s each on 60 vCPUs (AMD EPYC)."]}